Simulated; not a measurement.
{"formula": "Sc3SnC", "space_group": "Pm-3m", "property": "barrier to an atom's migration", "of": {"atom": "Sc", "mechanism": "interstitial", "path": "the easiest"}, "method": {"name": "r²SCAN in a supercell, on paths from nudged elastic bands in the learned potential PET-MAD", "program": "The DFT code, with UPET 0.3.1 and ASE 3.30 for the paths", "known_error": ""}, "notes": ["The barrier is the least energy, above the lowest form of one isolated interstitial, at which the hops that were found join into an endless path. The energy to make the interstitial, its binding to other defects, and zero-point motion are left out.", "The supercell has 80 atoms and repeats every 12.8 Å, with the crystal's lattice held. The interstitial is neutral, since the crystal is a metal.", "The potential's own figures, the hops' lengths and the size corrections come from structures that the learned potential PET-MAD relaxed and DFT didn't. The potential was trained on r²SCAN.", "Each energy has its own size correction, for the strain between the defect and its periodic copies, which the potential finds in a cell of 320 atoms.", "The search follows a limited number of forms and hops, and can miss a lower path.", "Fixed settings of the search for hops, unless a run says otherwise: BFGS relaxes the defect's forms to 0.015 eV/Å or for 150 steps, whichever comes first. Each hop is first relaxed halfway along, in up to 5 of the roomiest ways past the atoms in between. Only hops that may bear on a barrier, and a few more, get a band, by one of those ways. Another way gets one only if its middle lies below that band's top, so a lower way can be missed. A band starts with 5 to 9 images between its ends, and has springs of 1 eV/Å² and the improved tangent. FIRE moves it to 0.3 eV/Å or for 25 steps, and then, with its top image climbing and looser limits for the others, to 0.04 eV/Å or for 80 steps. A band that passes a resting place is split there. A top image that hasn't settled is then moved on its own, by BFGS. A hop is given up if its ends relax to other places, if over 0.12 eV/Å is left on its top image, or if an atom jumps over 2.2 Å between images. In a larger cell BFGS relaxes each form and saddle to 0.01 eV/Å or for 110 steps, with a saddle kept from moving along its unstable mode, or along its band if none is found. It counts as lost there if its fastest atom's distance to one of its 4 nearest neighbours changes by over 0.3 Å. Any band still running 120 minutes into the search is stopped, and so is any relaxation at 180 minutes.", "Fixed settings of the denser bands in PET-MAD: up to 12 hops that still have no saddle, and may decide the easiest path or the barrier that was asked for, get such bands from two starts, and keep the lower. Those have 7 to 35 images between their ends, whatever number the run has set, and springs of 5 eV/Å². FIRE moves them whole for up to 250 steps, and only then do their top images climb, by BFGS. They are given up 220 minutes into the search, and in this potential the search's other two limits on time are 180 minutes longer than usual.", "Fixed settings of DFT's correction of a hop: it takes up to 10 quasi-Newton steps, which start from the potential's force constants and move no atom over 0.2 Å. They end once the next is predicted to change the energy by under 0.02 eV, or 0.06 after the last that is allowed, and that change is added. A saddle whose first forces reach 0.15 eV/Å (rms) is also tested by a step off it, if any step is left.", "The values leave out spin–orbit coupling."], "structure": {"cell": {"a": 4.523}, "sites": [["Sc", "3c", 0, 0.5, 0.5], ["Sn", "1a", 0, 0, 0], ["C", "1b", 0.5, 0.5, 0.5]], "relaxed_in": "r²SCAN", "starting_structure": "a calculated one from the Materials Project"}, "values": {"barrier_eV": 0.54, "path_crosses_the_crystal": "in the ab plane", "hops_calculated_in_DFT": [{"between": "two like forms of the interstitial", "atoms_move_by_Å": [1.61, 1.12, 1.12], "saddle_above_the_lowest_form_eV": 0.54}], "neighbours_of_the_atom_that_moves_farthest": {"at_the_limiting_saddle": "1 C at 2.27 Å and 2 Sn at 2.75 Å", "nearest_other_atom_there": "Sc at 2.40 Å", "nearest_C_there_had_they_not_moved": "2.39 Å"}, "size_correction_in_the_barrier_eV": 0.01, "by_the_learned_potential_alone": {"barrier_eV": 0.51, "energies_along_the_limiting_hop_without_size_correction_eV": [0.0, 0.1, 0.34, 0.49, 0.41, 0.16, 0.0], "limiting_hop_bows_by_Å": 0.0}}, "ground_state": {"method": "r²SCAN", "program": "dft", "energy_above_hull_meV_per_atom": 0, "magnetic_order": "none"}, "notes_on_the_results": {"notes": ["As the potential relaxes it, without DFT, the interstitial is a pair of Sc atoms 2.24 Å apart, in place of one on a site of Sc.", "On the potential's interstitial and saddle, r²SCAN found forces of 0.11 eV/Å (rms). Relaxing them in r²SCAN moved atoms by up to 0.07 Å. That took 1 step for the interstitial and 1 step for the saddle.", "Of 4 candidate hops, the potential has a finished band for 3. The search dropped 1 of the 4 beforehand, for lying over about 5 eV halfway or for sliding to another resting place. With no correction for the cell's size, it has the limiting hop's top at 0.49 eV. The lowest hop that this calculation left to the potential is one in which the interstitial only turns in place, 2 atoms moving by 1.59 and 1.59 Å, with its top at 1.18 eV.", "Joining hops into one network in all three directions takes 1.03 eV, by a calculation that rests partly on structures which only the potential relaxed.", "In the supercell the potential has 0.49 eV for the saddle that limits its own easiest path, and on the same structures, with no atom moved, a second potential, PET-OMat, has 0.45 eV."]}, "run_times": {"this_property": ["The learned potential PET-MAD, relaxations and nudged elastic bands for an interstitial's hops, then single points of the smaller cell in PET-OMat (81 atoms, at least 3 paths, minima and saddles relaxed again with 321 atoms): 6.5 min on 16 vCPUs (AMD EPYC).", "The learned potential PET-MAD, finite-difference Hessian to precondition DFT's steps, 2 runs (81 atoms): 2.5 min each on 4 vCPUs (AMD EPYC).", "r²SCAN single point, 4 runs (81 atoms, 4×4×4 k-mesh): 85 s to 3.4 min each on 16 vCPUs (AMD EPYC), summing to 9.1 min.", "Together these used 4.5 vCPU-hours."]}}